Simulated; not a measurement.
{"formula": "LaYPt4Sn2", "space_group": "P-6m2", "property": "plasma frequency and Fermi velocity", "method": {"name": "r²SCAN", "program": "The DFT code and BoltzTraP2 26.3.1", "known_error": "In our tests on 28 metals, its plasma frequencies missed the measured ones by 13% in the median and were mostly too high, most of all in the magnets Fe and FeSn, at 1.7 and 2.6 times the measured."}, "notes": ["BoltzTraP2 interpolated the bands from 264 irreducible k-points. The sums over the Fermi surface are at 300 K, without spin–orbit coupling. The plasma frequency is Drude's, unscreened. All electrons are taken to have one mean free path λ, which isn't calculated. Correlations that make electrons heavier are left out."], "values": {"plasma_frequency_eV": 4.75, "rms_fermi_velocity_1e5_m_per_s": 6.27, "resistivity_times_mean_free_path_1e-16_ohm_m2": 14.5, "lowest_plasma_frequency_eV": 3.2, "highest_plasma_frequency_eV": 5.36, "resistivity_times_mean_free_path_along_best_axis_1e-16_ohm_m2": 11.8, "resistivity_times_mean_free_path_along_worst_axis_1e-16_ohm_m2": 26.0}, "structure": {"cell": {"a": 4.569, "c": 9.356}, "sites": [["La", "1a", 0, 0, 0], ["Y", "1d", "1/3", "2/3", 0.5], ["Pt", "2g", 0, 0, 0.344], ["Pt", "2h", "1/3", "2/3", 0.1762], ["Sn", "2i", "2/3", "1/3", 0.2595]], "relaxed_in": "r²SCAN", "starting_structure": "a calculated one from the Open Quantum Materials Database"}, "ground_state": {"method": "r²SCAN", "program": "dft", "energy_above_hull_meV_per_atom": 39, "magnetic_order": "none"}, "notes_on_the_results": {"notes": ["The plasma frequency is 5.36 eV in the ab plane and 3.20 along c, with a root mean square of 4.75. On their own k-mesh, these sums have 0.46 states per eV and atom at the Fermi level.", "The resistivity times λ is 11.8 × 10⁻¹⁶ Ω m² in the ab plane and 26.0 along c, with a harmonic mean of 14.5."]}, "run_times": {"this_property": ["r²SCAN single point with band energies, 2 runs (8 atoms, 405 k-points): 18 s (bands at 42 k-points) and 28 s (bands at 108 k-points) on 4 vCPUs (AMD EPYC).", "r²SCAN single point with band energies, 3 runs (8 atoms, 405 k-points): from 18 s (bands at 264 k-points) to 23 s (bands at 320 k-points) on 16 vCPUs (AMD EPYC), summing to 62 s.", "BoltzTraP2, band interpolation and Boltzmann transport, 3 runs (8 atoms, 6 bands): from 10 s (42 irreducible k-points) to 13 s (264 irreducible k-points) on 4 vCPUs (AMD EPYC), summing to 33 s.", "Together these used 22 vCPU-minutes."]}}